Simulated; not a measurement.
{"formula": "Bi7O5F11", "space_group": "C2", "property": "an insulator's optical gap, which is its quasiparticle gap less the exciton's binding", "method": {"name": "G₀W₀ with the Bethe–Salpeter equation, starting from the crystal as relaxed in r²SCAN", "program": "dft", "as_run": ["Optical gap by G₀W₀ and the Bethe–Salpeter equation, in the DFT code, from r²SCAN's states on its structure from r²SCAN. Spin–orbit coupling, phonons and the ions' screening are left out."], "by_quantity": ["optical gap: G₀W₀ and the Bethe–Salpeter equation, for the lowest exciton, which may be dark or indirect"], "in_general": "The lowest singlet exciton's binding energy is taken off G₀W₀'s gap from r²SCAN, which copper can make 1 eV too low. Spin–orbit coupling, phonons and the ions' screening are left out. The result missed 45 measured optical gaps above 3 eV by 0.4 eV on average, against HSE06's 0.8. It was 0.3 eV too high in d⁰ and f⁰ oxides under 5 eV, probably partly because our basis is incomplete, and averaged 0.3 too low above 5 eV. The DFT code calculates the quasiparticle levels and solves the equation. Our own scripts extrapolate both in k-points and basis, subtract the binding from the gap, and use the Wannier–Mott formula for an exciton that is too wide.", "caveats": ["No parameter was fitted to measurement, but r²SCAN is G₀W₀'s usual start here because it came nearest to measured gaps in tests, which may have included this crystal."]}, "notes": ["Optical gap by G₀W₀ and the Bethe–Salpeter equation, in the DFT code, from r²SCAN's states on its structure from r²SCAN. Spin–orbit coupling, phonons and the ions' screening are left out."], "structure": {"cell": {"a": 13.547, "b": 5.536, "c": 9.178, "beta": 95.73}, "sites": [["Bi", "2a", 0, 0, 0], ["Bi", "4c", 0.0693, 0.6078, 0.7119], ["Bi", "4c", 0.1251, 0.0232, 0.4206], ["Bi", "4c", 0.193, 0.5953, 0.1392], ["O", "2b", 0, 0.8096, 0.5], ["O", "4c", 0.0573, 0.8233, 0.2257], ["O", "4c", 0.107, 0.7295, 0.9499], ["F", "2b", 0, 0.3037, 0.5], ["F", "4c", 0.0578, 0.3321, 0.2169], ["F", "4c", 0.1418, 0.972, 0.6918], ["F", "4c", 0.179, 0.2434, 0.981], ["F", "4c", 0.1894, 0.6587, 0.4643], ["F", "4c", 0.2439, 0.9671, 0.2419]], "relaxed_in": "r²SCAN", "starting_structure": "a measured one from the Crystallography Open Database"}, "values": {"optical_gap_by_G₀W₀_and_the_Bethe–Salpeter_equation_in_eV": 5.35, "energy_of_the_lowest_direct_exciton_by_G₀W₀_and_the_Bethe–Salpeter_equation_in_eV": 5.38, "excess_of_the_least_direct_gap_over_the_band_gap_by_G₀W₀_before_the_exciton_in_eV": 0.03, "binding_energy_of_the_exciton_that_the_optical_gap_counts_in_eV": 0.68, "band_gap_by_G₀W₀_before_the_exciton_in_eV": 6.03, "is_found_to_have_a_dark_or_weak_lowest_exciton_with_no_bright_line_within_0.4_eV_(counted_as_no_if_its_brightness_isn't_calculated)": false}, "notes_on_the_results": {"notes": ["Band gap by G₀W₀: 6.03 eV, indirect, from the zone-boundary point k = (0, 0, 0.5) to the zone-boundary point k = (1, 0, 0). The least direct gap is 6.06 eV, at the zone-boundary point k = (0, 0, 0.5). Other k-points, in another valley or along a flat band, lie so near an edge in energy that whether the gap is direct is too close to tell. Taken at face value, the valence band is 0.01 eV lower at the zone-boundary point k = (0.5, 0.5, −0.5) than at the zone-boundary point k = (0, 0, 0.5), and the conduction band is 0.03 eV higher at the zone-boundary point k = (0, 0, 0.5) than at the zone-boundary point k = (1, 0, 0). In r²SCAN the valence-band top is at a point near k = (0, 0.35, 0.5), where G₀W₀'s band is too near its own top to tell which is higher. Here k is in the reciprocal axes of the conventional cell.", "On r²SCAN's bands, all moved by one shift, the equation binds the lowest singlet exciton by 0.71 eV below the least direct gap, with an electronic permittivity of 3.61 in the random-phase approximation, after numerical corrections to the 0.71 and 0.71 eV that meshes of 32 and 48 k-points give. On G₀W₀'s own levels, by a run on a coarse mesh, that becomes 0.68 eV.", "The lowest singlet is bright.", "Optical gap: 5.35 eV, with a numerical error of about 0.10 eV. The binding energy is taken off the band gap, which lies a little under the least direct one.", "Spin–orbit coupling narrows r²SCAN's gap by 0.59 eV, which isn't included."], "on_the_method": {"uncertainty_of_the_calculation": {"optical gap": "0.1 eV"}}}, "run_times": {"this_calculation": ["G₀W₀@r²SCAN quasiparticle energies with their ground state, 3 runs (23 atoms): from 27 s (4 k-points, 971 bands, 105 eV screening cutoff) to 78 s (4 k-points, 1,782 bands, 165 eV screening cutoff) on 16 vCPUs (Intel Xeon), summing to 2.3 min.", "G₀W₀@r²SCAN quasiparticle energies with their ground state, 2 runs (23 atoms): 59 s (4 k-points, 3,394 bands, 260 eV screening cutoff) and 87 s (24 k-points, 884 bands, 100 eV screening cutoff) on 60 vCPUs (AMD EPYC).", "G₀W₀@r²SCAN quasiparticle energies with their ground state (23 atoms, 4 k-points, 884 bands, 100 eV screening cutoff): 32 s on 4 vCPUs (AMD EPYC).", "r²SCAN single point with band energies, 2 runs (23 atoms, 30 k-points): 16 s (bands at 8 k-points) and 16 s (bands at 3 k-points) on 4 vCPUs (AMD EPYC).", "r²SCAN single point with band energies, 3 runs (23 atoms, 108 k-points): from 10 s (bands at 1 k-point) to 31 s (bands at 53 k-points) on 16 vCPUs (AMD EPYC), summing to 54 s.", "r²SCAN DFPT permittivity and Born charges with their ground state (23 atoms, 45 k-points, 96-point k-mesh for the field's response in a reduced basis): 2.9 min on 16 vCPUs (AMD EPYC).", "BSE@r²SCAN singlet and triplet excitons with their ground state and RPA screening, 4 runs (23 atoms): from 2.0 min (32 k-points, 21 valence and 11 conduction bands, 275 empty bands in the screening, 50 eV screening cutoff) to 23 min (32 k-points, 37 valence and 19 conduction bands, 897 empty bands in the screening, 110 eV screening cutoff) on 16 vCPUs (Intel Xeon), summing to 38 min.", "BSE@G₀W₀@r²SCAN singlet exciton with its quasiparticle energies and ground state (23 atoms, 32 k-points, 21 valence and 11 conduction bands, 778 empty bands in the screening, 100 eV screening cutoff): 32 min on 16 vCPUs (AMD EPYC).", "r²SCAN+SOC single point with band energies (23 atoms, 30 k-points, with a search for the band edges over many further k-points): 83 s on 16 vCPUs (Intel Xeon).", "Together these used 23 vCPU-hours."]}}